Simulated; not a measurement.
{"formula": "PtGaTaO6", "space_group": "P4_2nm", "property": "elastic stiffness", "method": {"name": "r²SCAN, from the stresses under strains of about 1% with the atoms relaxed, at 0 K", "program": "dft", "known_error": "In our tests of r²SCAN on semiconductors and insulators without moments, the bulk modulus was typically 6% from the measured one (167 crystals), and the shear modulus 4%, mostly too high (57)."}, "notes": ["The constants are the independent ones, in Voigt's notation, with x along a and y in the plane of a and b.", "The first three moduli are a polycrystal's, as Hill's means of Reuss's and Voigt's bounds, and they give the sound speeds and the Debye temperature. The hydrostatic bulk modulus is a single crystal's, in the limit of zero pressure. The minimum conductivity is Cahill's estimate of what vibrations alone would carry in the same solid fully disordered, at high temperature, and isn't the crystal's.", "An elastically stable crystal can still have unstable vibrations.", "The values leave out spin–orbit coupling.", "The remaining notes are on the crystal's structure and ground state.", "In our tests on compounds of Rh, Ir, Pd, Pt or Au with oxygen or a halogen, the gap in r²SCAN was typically 30 to 50% narrower than HSE06's, which may itself be too wide."], "caution": "Some of these results are doubtful; see the notes after them.", "values": {"bulk_modulus_GPa": 243, "shear_modulus_GPa": 101, "young_modulus_GPa": 265, "poisson_ratio": 0.32, "elastically_stable": true, "elastic_constants_GPa": {"C11": 297, "C12": 226, "C13": 173, "C33": 466, "C44": 106, "C66": 213}, "density_g_per_cm3": 9.19, "hydrostatic_bulk_modulus_GPa": 241, "bulk_modulus_bounds_GPa": [241, 245], "shear_modulus_bounds_GPa": [83.5, 118], "universal_anisotropy_index": 2.1, "bulk_over_shear_modulus": 2.41, "young_moduli_along_x_y_z_GPa": [120, 120, 352], "linear_compressibilities_along_x_y_z_per_TPa": [1.59, 1.59, 0.97], "longitudinal_sound_speed_km_per_s": 6.4, "transverse_sound_speed_km_per_s": 3.31, "mean_sound_speed_km_per_s": 3.7, "debye_temperature_K": 498, "minimum_lattice_thermal_conductivity_W_per_m_K": 1.5}, "structure": {"cell": {"a": 4.619, "c": 9.177}, "sites": [["Pt", "2a", 0, 0, 0], ["Ga", "2a", 0, 0, 0.3332], ["Ta", "2a", 0, 0, 0.6669], ["O", "4c", 0.1928, 0.1928, 0.169], ["O", "4c", 0.1939, 0.1939, 0.5015], ["O", "4c", 0.1982, 0.1982, 0.829]], "relaxed_in": "r²SCAN", "starting_structure": "a calculated one from the Alexandria database"}, "ground_state": {"method": "r²SCAN", "program": "dft", "energy_above_hull_meV_per_atom": 27, "magnetic_order": "none"}, "notes_on_the_results": {"notes": ["The crystal is so anisotropic that its polycrystal's shear modulus, and what follows from that, is only a rough guide."]}, "run_times": {"this_property": ["r²SCAN relaxation in a fixed cell for the elastic constants, 5 runs (18 atoms, 100 k-points): from 8 s (1 step) to 21 s (6 steps) on 16 vCPUs (AMD EPYC), summing to 90 s."]}}